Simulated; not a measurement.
{"formula": "AgAlO2", "space_group": "P6_3/mmc", "property": "refractive index and optical absorption", "method": {"name": "r²SCAN by independent particles, moved to HSE06's gap, without excitons, local fields, phonons or spin–orbit coupling", "program": "dft", "known_error": "In our tests on 54 crystals with direct gaps over 1.2 eV, it missed the refractive index measured below the gap by 3% on average, while Abbe numbers were about a quarter too high, and absorption near the edge was often only half the measured."}, "notes": ["The onsets share the error of HSE06's gap. In our tests on 80 compounds of Cu or Ag, HSE06 missed the measured gap by 0.35 eV on average, and was usually too narrow.", "The remaining notes are on the crystal's structure and ground state.", "r²SCAN puts Cu's and Ag's filled d levels too high, so such a compound's gap is typically 0.8 to 1.5 eV too narrow, and can close."], "caution": "Some of these results are doubtful; see the notes after them.", "structure": {"cell": {"a": 2.88, "c": 12.26}, "sites": [["Ag", "2c", "1/3", "2/3", 0.25], ["Al", "2a", 0, 0, 0], ["O", "4f", "1/3", "2/3", 0.0779]], "relaxed_in": "r²SCAN", "starting_structure": "a measured one from the Crystallography Open Database"}, "values": {"refractive_index_at_long_wavelengths": 2.18, "electronic_permittivity": 4.77, "refractive_index_at_589_nm": 2.27, "refractive_index_at_589_nm_by_polarisation": {"across c": 2.3, "along c": 2.2}, "birefringence_at_long_wavelengths": 0.079, "birefringence_at_589_nm": 0.107, "abbe_number": 19, "onset_of_direct_absorption_at_1_per_μm_eV": 4.39, "onset_above_band_gap_eV": 1.54, "onset_of_direct_absorption_at_10_per_μm_eV": 4.46, "direct_absorption_at_589_nm_per_μm": 0, "efficiency_of_an_ideal_solar_cell_0.5_μm_thick_by_direct_absorption_percent": 0.0}, "ground_state": {"method": "r²SCAN", "program": "dft", "energy_above_hull_meV_per_atom": 0, "magnetic_order": "none"}, "notes_on_the_results": {"notes": ["Every transition is moved up by 1.09 eV, which makes the least direct gap 4.09 eV, as in HSE06. The band gap in HSE06 is 2.84 eV, and without phonons nothing is absorbed between the two.", "The transition across r²SCAN's least direct gap, at Γ, is forbidden or nearly so: its Kane energy 2|p|²/m is under 0.01 eV. The first transition at that point whose mean Kane energy is 1 eV or more lies 0.55 eV higher.", "Some polarisation reaches 1 per μm at 4.38 eV, and at 4.61 eV all of them do, a spread of 0.23 eV. By axis, it is first reached at 4.38 eV across c and 4.61 eV along c.", "Up to 11 eV, the mean ε₂, smoothed, has a peak of 9.9 at 5.8 eV.", "Sunlight (AM1.5G) offers 2.8 mA/cm² above the band gap of 2.84 eV, of which a film 500 nm thick on a mirror, with no reflection at its front, absorbs 0.0. With only the radiative loss of a perfect absorber with that gap, a film's efficiency would be 0.0%. That counts only direct absorption. With so indirect a gap a real film also absorbs with a phonon's help, as silicon does, and could be far more efficient."]}, "run_times": {"this_property": ["HSE06 single point with band energies (8 atoms, 128 k-points, bands at 2 k-points): 14 s on 16 vCPUs (AMD EPYC).", "r²SCAN single point with independent-particle optics, 2 runs (8 atoms, 300 k-points): 4 s (1 k-point for the optics, 13 empty bands) and 1.7 min (22 empty bands) on 4 vCPUs (AMD EPYC).", "Together these used 11 vCPU-minutes."]}}